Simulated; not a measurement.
{"formula": "Zr2Sb2S7", "space_group": "Imm2", "property": "lattice thermal conductivity", "of": {"temperature_K": 300}, "method": {"name": "harmonic phonons by finite displacements in r²SCAN+rVV10", "program": "Our DFT code for the forces and phonopy 4.13 for the interpolation, with our own scripts for the force constants and sums", "known_error": "In our tests of r²SCAN, 11 of 136 crystals with a measured structure had an imaginary mode, and in 7 crystals whose lowest mode was at 20i to 73i cm⁻¹, VASP's lay within 9 cm⁻¹ of it."}, "notes": ["The values leave out spin–orbit coupling.", "The remaining notes are on the crystal's structure and ground state.", "Without spin–orbit coupling, a narrow gap in r²SCAN+rVV10 of a compound of Sb, Te, Hg or Tl can be too wide as well as too narrow."], "caution": "The crystal's structure or ground state is in some doubt; see the notes after the results.", "structure": {"cell": {"a": 3.691, "b": 13.596, "c": 11.234}, "sites": [["Zr", "2a", 0, 0, 0], ["Zr", "2b", 0, 0.5, 0.2041], ["Sb", "4d", 0, 0.216, 0.4916], ["S", "2a", 0, 0, 0.5397], ["S", "4d", 0, 0.1119, 0.8238], ["S", "4d", 0, 0.3076, 0.1375], ["S", "4d", 0, 0.3884, 0.586]], "relaxed_in": "r²SCAN+rVV10", "starting_structure": "a calculated one from the Alexandria database"}, "values": {"conductivity_W_per_m_K": null}, "ground_state": {"method": "r²SCAN+rVV10", "program": "our DFT code", "energy_above_hull_meV_per_atom": 88, "magnetic_order": "none"}, "notes_on_the_results": {"notes": ["No conductivity was calculated, since the Boltzmann equation needs every phonon to be real.", "There are imaginary modes at 4 of the 5 wavevectors that were calculated. The lowest calculated mode is 60i cm⁻¹ at Γ. It has 46% of its kinetic energy on Sb, 41% on S and 13% on Zr, and moves the atoms mostly along b. S moves furthest. So the crystal would distort at 0 K, unless zero-point motion prevents it. Heat can make such a structure stable, which harmonic phonons can't show.", "The remaining notes are on the crystal's structure and ground state.", "The crystal's relaxation moved far from the starting structure."]}, "run_times": {"this_property": ["Our DFT code, r²SCAN+rVV10 single point (11 atoms, 96 k-points): 23 s on 4 vCPUs (Intel Xeon).", "Our DFT code, r²SCAN+rVV10 single point, 90 runs: from 5 s (11 atoms, 96 k-points) to 36 s (22 atoms, 48 k-points) on 16 vCPUs, summing to 25 min.", "Our DFT code, r²SCAN DFPT permittivity and Born charges with their ground state (11 atoms, 81 k-points, further k-points of its own for the field's response): 72 s on 16 vCPUs (Intel Xeon).", "phonopy, phonon spectrum and thermal properties from given force constants (11 atoms): 6 s on 4 vCPUs (Intel Xeon).", "phonopy, phonon density of states from given force constants (11 atoms): 3 s on 4 vCPUs (Intel Xeon).", "Together these used 6.9 vCPU-hours."]}}